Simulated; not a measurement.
{"formula": "ThOsH6", "space_group": "R-3m", "property": "electric field gradients and quadrupole couplings", "method": {"name": "r²SCAN", "program": "dft", "known_error": "These runs use's own PAW data, which differ from the ground state's."}, "notes": ["The gradients are for atoms at rest. Vzz is the tensor's principal value of largest size. A coupling is the size of eQVzz/h, for the isotope's tabulated quadrupole moment Q (Stone, IAEA, INDC(NDS)-0833, 2021).", "Spin–orbit coupling is left out, which can move the gradients at and beside Th and Os. In our tests it moved some heavy elements' by next to nothing, and Bi's in Bi₂Se₃ by over half.", "We haven't compared a gradient at Th and Os with measurement, so the known error doesn't cover it.", "Our tests had no ²H.", "The remaining notes are on the crystal's structure and ground state.", "The gap in r²SCAN is typically 20 to 30% too narrow, by our tests."], "structure": {"cell": {"a": 4.546, "c": 11.63}, "sites": [["Th", "3a", 0, 0, 0], ["Os", "3b", 0, 0, 0.5], ["H", "18h", 0.1533, 0.8467, 0.2447]], "relaxed_in": "r²SCAN", "starting_structure": "a calculated one from the Alexandria database"}, "values": {"sites": {"Th": {"Vzz_1e21_V_per_m2": 15.1, "asymmetry": 0.0, "isotope": "229Th", "quadrupole_coupling_size_MHz": 1132, "highest_NQR_line_MHz": 340}, "Os": {"Vzz_1e21_V_per_m2": -2.5, "asymmetry": 0.0, "Vzz_axis": "along c", "isotope": "189Os", "quadrupole_coupling_size_MHz": 52.1, "highest_NQR_line_MHz": 26.0}, "H": {"Vzz_1e21_V_per_m2": 1.11, "asymmetry": 0.37, "isotope": "2H", "quadrupole_coupling_size_MHz": 0.077, "highest_NQR_line_MHz": 0.065}}}, "ground_state": {"method": "r²SCAN", "program": "dft", "energy_above_hull_meV_per_atom": 0, "magnetic_order": "none"}, "notes_on_the_results": {"notes": ["By Löwdin's projections in the DFT code, Os's d orbitals hold 7.18 electrons, and dxy + dx²−y² − (dxz + dyz)/2 − dz² is −0.06, with z along the axis of Vzz. These counts move charge from anions to cations, so they compare only between sites with like neighbours, and to about 0.03 electron. A positive imbalance makes Vzz more positive, but uneven p orbitals, which aren't counted, often outweigh it."]}, "run_times": {"this_property": ["r²SCAN single point with electric field gradients (8 atoms, 8×8×8 k-mesh): 34 s on 4 vCPUs (Intel Xeon).", "r²SCAN single point (8 atoms, 8×8×8 k-mesh): 6 s on 4 vCPUs (Intel Xeon).", "Together these used 2.7 vCPU-minutes."]}}